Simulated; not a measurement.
{"formula": "Sc4RuGa", "space_group": "P4/mmm", "property": "orbital make-up of the electronic states", "method": {"name": "r²SCAN, with Löwdin's projections of the states", "program": "our DFT code", "known_error": "In our tests on 61 crystals, our DFT code and VASP agreed within 0.05 eV on a centre and 1 point on a share nine times in ten, but another choice of orbitals often changes a share by 10 to 60% of itself, and typically moves a centre by 0.1 eV, or by 0.3 for an early metal's d and 0.7 for a metal's p."}, "notes": ["Our DFT code projects the states on free atoms' orbitals, made orthogonal by Löwdin's method, and our own script averages over energy, so counts and shares are approximate.", "A shell's centre is the mean energy of the middle 80% of its filled states, over all its element's atoms, and its marks are the means around their 10% and 90% points. Its count includes its share of the bonds, so a formally empty shell has one too.", "Energies are from the Fermi level, and states are counted down to −12 eV, or −17 for Sc 3d, Ga 4s and Ga 4p. A shell may have gaps between its marks, so its centre is a mean and needn't be a level. Weight in a distant band can pull a mark far out, and the centre too.", "Densities of states are of both spins, and are converged to about 5%, except beside narrow peaks and in dips. Those at the Fermi level are averaged over about 0.1 eV, so beside a steep edge they take in its tail.", "The rest of the states lies in shells that aren't named, such as most elements' outer s, or in no orbital, as between the atoms. Most metals' empty p shells aren't projected on, so their neighbours' counts and shares take in part of that weight.", "The d shell of Sc is wide enough to take in part of the neighbours' states, so its weight in the filled states and at the Fermi level can be too high.", "The remaining notes are on the crystal's structure and ground state.", "r²SCAN can give a metal moments that are too large, or that the real one lacks, and can choose the wrong order."], "structure": {"cell": {"a": 3.275, "c": 11.238}, "sites": [["Sc", "2g", 0, 0, 0.3431], ["Sc", "2h", 0.5, 0.5, 0.1339], ["Ru", "1a", 0, 0, 0], ["Ga", "1d", 0.5, 0.5, 0.5]], "relaxed_in": "r²SCAN", "starting_structure": "a calculated one from the Alexandria database"}, "values": {"filled_shells": {"Sc 3d": {"electrons_per_atom": 1.8, "centre_eV": -1.36, "lower_mark_eV": -3.3, "upper_mark_eV": -0.2}, "Ru 4d": {"electrons_per_atom": 7.5, "centre_eV": -2.03, "lower_mark_eV": -3.1, "upper_mark_eV": -1.0}, "Ga 4s": {"electrons_per_atom": 1.3, "centre_eV": -6.4, "lower_mark_eV": -8.2, "upper_mark_eV": -3.2}, "Ga 4p": {"electrons_per_atom": 2.5, "centre_eV": -2.26, "lower_mark_eV": -5.4, "upper_mark_eV": -0.7}}, "states_at_the_fermi_level_per_eV_per_atom": 0.79, "mean_states_per_eV_per_atom_in_ranges_from_the_fermi_level": {"−1.5 to 0 eV": 0.87, "−0.3 to 0 eV": 0.89, "0 to 0.3 eV": 0.49, "0 to 1.5 eV": 0.81}, "shares_at_the_fermi_level_percent": {"Sc 3d": 73, "Ga 4p": 7, "Ru 4d": 6, "the rest": 14}, "states_at_the_fermi_level_per_eV_per_atom_of_its_element": {"Sc 3d": 0.86, "Ru 4d": 0.28, "Ga 4s": 0.021, "Ga 4p": 0.32}}, "ground_state": {"method": "r²SCAN", "program": "our DFT code", "energy_above_hull_meV_per_atom": 74, "magnetic_order": "antiferromagnetic"}, "notes_on_the_results": {"notes": ["Within 1.5 eV of the Fermi level the density of states, per eV and atom and averaged over about 0.1 eV, is highest (1.71) at +1.10 eV. It stays above half of that from +0.93 to +1.43 eV. Within 1.5 eV of the Fermi level it is lowest (0.37) at +0.40 eV."]}, "run_times": {"this_property": ["Our DFT code, r²SCAN single point with density of states (12 atoms, 363 k-points, 1,200-point k-mesh for the density of states, spin-polarised): 31 s on 16 vCPUs (AMD EPYC)."]}}